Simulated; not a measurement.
{"formula": "La8CoRhPd2", "space_group": "P2/m", "property": "orbital make-up of the electronic states", "method": {"name": "r²SCAN, with Löwdin's projections of the states", "program": "our DFT code", "known_error": "In our tests on 61 crystals, our DFT code and VASP agreed within 0.05 eV on a centre and 1 point on a share nine times in ten, but another choice of orbitals often changes a share by 10 to 60% of itself, and typically moves a centre by 0.1 eV, or by 0.3 for an early metal's d and 0.7 for a metal's p."}, "notes": ["Our DFT code projects the states on free atoms' orbitals, made orthogonal by Löwdin's method, and our own script averages over energy, so counts and shares are approximate.", "A shell's centre is the mean energy of the middle 80% of its filled states, over all its element's atoms, and its marks are the means around their 10% and 90% points. Its count includes its share of the bonds, so a formally empty shell has one too.", "Energies are from the Fermi level, and states are counted down to −12 eV, or −17 for La 5d. A shell may have gaps between its marks, so its centre is a mean and needn't be a level. Weight in a distant band can pull a mark far out, and the centre too.", "Densities of states are of both spins, and are converged to about 5%, except beside narrow peaks and in dips. Those at the Fermi level are averaged over about 0.1 eV, so beside a steep edge they take in its tail.", "The rest of the states lies in shells that aren't named, such as most elements' outer s, or in no orbital, as between the atoms. Most metals' empty p shells aren't projected on, so their neighbours' counts and shares take in part of that weight.", "The d shell of La is wide enough to take in part of the neighbours' states, so its weight in the filled states and at the Fermi level can be too high.", "The f shell of La is empty in the free atom, so its count is mixed in from other states, and its weight in the filled states and at the Fermi level depends much on the projection.", "The remaining notes are on the crystal's structure and ground state.", "r²SCAN puts the magnetic metals Cr, Fe and Co too low in energy beside many of their compounds, so one that has been made can seem unstable, most of all where that element is among its competing phases."], "structure": {"cell": {"a": 6.119, "b": 8.833, "c": 7.024, "beta": 95.21}, "sites": [["La", "2m", 0.3962, 0, 0.2385], ["La", "2n", 0.4065, 0.5, 0.2406], ["La", "4o", 0.1045, 0.2403, 0.7721], ["Co", "1a", 0, 0, 0], ["Rh", "1b", 0, 0.5, 0], ["Pd", "2l", 0.5, 0.2505, 0.5]], "relaxed_in": "r²SCAN", "starting_structure": "a calculated one from the Alexandria database"}, "values": {"filled_shells": {"La 5d": {"electrons_per_atom": 2.2, "centre_eV": -1.56, "lower_mark_eV": -3.5, "upper_mark_eV": -0.2}, "La 4f": {"electrons_per_atom": 0.2, "centre_eV": -1.82, "lower_mark_eV": -3.7, "upper_mark_eV": -0.2}, "Co 3d": {"electrons_per_atom": 7.9, "centre_eV": -1.8, "lower_mark_eV": -2.2, "upper_mark_eV": -1.4}, "Rh 4d": {"electrons_per_atom": 8.3, "centre_eV": -2.89, "lower_mark_eV": -3.2, "upper_mark_eV": -2.4}, "Pd 4d": {"electrons_per_atom": 9.1, "centre_eV": -3.75, "lower_mark_eV": -4.1, "upper_mark_eV": -3.3}}, "states_at_the_fermi_level_per_eV_per_atom": 0.81, "mean_states_per_eV_per_atom_in_ranges_from_the_fermi_level": {"−1.5 to 0 eV": 0.77, "−0.3 to 0 eV": 0.92, "0 to 0.3 eV": 0.91, "0 to 1.5 eV": 1.39}, "shares_at_the_fermi_level_percent": {"La 5d": 73, "La 4f": 7, "Co 3d": 3, "Pd 4d": 2, "Rh 4d": 1, "the rest": 14}, "states_at_the_fermi_level_per_eV_per_atom_of_its_element": {"La 5d": 0.88, "La 4f": 0.085, "Co 3d": 0.25, "Rh 4d": 0.12, "Pd 4d": 0.1}}, "ground_state": {"method": "r²SCAN", "program": "our DFT code", "energy_above_hull_meV_per_atom": 88, "magnetic_order": "none"}, "notes_on_the_results": {"notes": ["Within 1.5 eV of the Fermi level the density of states, per eV and atom and averaged over about 0.1 eV, is highest (2.28) at the upper end of that range. Within 1.5 eV of the Fermi level it is lowest (0.54) at −0.60 eV."]}, "run_times": {"this_property": ["Our DFT code, r²SCAN single point with density of states (12 atoms, 120 k-points, 880-point k-mesh for the density of states): 83 s on 16 vCPUs (AMD EPYC)."]}}